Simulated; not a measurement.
{"formula": "RhPdSn6", "space_group": "C2/m", "property": "optical response and colour of a metal", "method": {"name": "r²SCAN", "program": "dft", "known_error": "In our tests on 21 metals, its reflectance near 633 nm missed the measured one by 4 percentage points in the median, but by 19 to 28 in copper, TiN and AuAl₂, and in an earlier test by 38 in VN."}, "notes": ["The spectrum is that of independent particles, without local fields or spin–orbit coupling. The free electrons' damping isn't calculated, but taken as 0.1 eV. The transitions between bands are smeared by 0.1 eV, and their lifetimes, which would smooth peaks and dips, are left out.", "A reflectance is a flat surface's at normal incidence, and the colour is that of its mirror reflection in daylight. They and ε are means over polarisations. The film is free-standing and has that mean ε, and the sunlight is AM1.5G. The sphere is far smaller than the wavelength, and a value for a range is a mean over photon energy.", "The lowest plasmon is taken as the first energy at which ε₁ rises through zero with an ε₂ under 2, or under 5 if that zero is sharp. The strongest peak of energy loss can lie far higher. Over 8 eV ε₁ often grazes zero, so the plasmon can be many eV wide, and another zero could have counted. Its energy hasn't been tested against measurement.", "The remaining notes are on the crystal's structure and ground state.", "r²SCAN puts grey tin, the reference for Sn, about 0.1 eV per atom too far below white tin, the metal (against the real difference in Mehl et al., arXiv:2010.07168). So a metal's formation energy can be about 0.1 eV too high for each Sn atom, as our fit to measured intermetallics also finds, with a wide scatter. That changes its energy above the hull only where elemental Sn is a competing phase."], "values": {"unscreened_plasma_energy_of_free_electrons_eV": 4.19, "polarisation_of_plasmon_and_onset": "none, as they are those of the mean ε", "lowest_plasmon_eV": 13.62, "interband_onset_eV": null, "reflectance_percent": {"450 nm": 63, "550 nm": 67, "633 nm": 68, "650 nm": 68}, "permittivity_at_633_nm": {"ε1": -12, "ε2": 26}, "interband_ε2": {"0.5 eV": 95, "0.75 eV": 80, "1 eV": 73, "1.25 eV": 51, "1.5 eV": 32, "2 eV": 25, "3 eV": 13, "5 eV": 6.6}, "plasmonic_quality_−ε1/ε2_at_633_nm": 0.49, "colour_CIELAB": {"L*": 85, "a*": 0, "b*": 4, "C*": 4}, "sunlight_absorbed_by_an_opaque_piece_percent": 30, "daylight_through_a_10_nm_film_percent": 19, "width_of_hyperbolic_range_eV": 0.0, "absorption_of_a_small_sphere_in_water_um2_per_um3": {"400 to 700 nm": 14, "700 to 1350 nm": 3.2}, "mean_interband_ε2_from_800_to_2500_nm": 65}, "structure": {"cell": {"a": 13.327, "b": 4.541, "c": 7.864, "beta": 126.33}, "sites": [["Rh", "2a", 0, 0, 0], ["Pd", "2d", 0, 0.5, 0.5], ["Sn", "4i", 0.0944, 0, 0.7645], ["Sn", "4i", 0.2489, 0, 0.257], ["Sn", "4i", 0.4121, 0, 0.748]], "relaxed_in": "r²SCAN", "starting_structure": "a calculated one from the Alexandria database"}, "ground_state": {"method": "r²SCAN", "program": "dft", "energy_above_hull_meV_per_atom": 84, "magnetic_order": "none"}, "notes_on_the_results": {"notes": ["With the transitions between bands, the lowest plasmon lies at 13.62 eV, where the mean ε₁ rises through zero and ε₂, with the free electrons' part, is 0.59.", "The mean ε₂ of the transitions between bands is already over 1 at 0.3 eV, the lowest energy that is looked at, so no onset is given. A clear window, in which it stays under 1 just above the plasmon, is looked for only where the plasmon lies under 5 eV.", "The absorption of a small sphere of it in water has no strong, clear peak between 0.5 and 5 eV, but rises to 79 μm² per μm³ by 5 eV. The sphere's plasmon needs ε₁ near −3.5 and a small ε₂.", "From 0.60 eV to 0.83 eV, ε₁ is negative for one polarisation and positive for another. But to count as hyperbolic it has to be larger in size than ε₂ in both, and no such range is 0.05 eV wide. Within that stretch it comes nearest at 0.72 eV, where ε is −14 + 83i perpendicular to the bc plane and 7.5 + 88i along b."]}, "run_times": {"this_property": ["r²SCAN single point with independent-particle optics (8 atoms, 320 k-points, 80-point k-mesh for the optics, 125 bands, k·p interpolation between the k-points): 1.8 min on 4 vCPUs (AMD EPYC)."]}}